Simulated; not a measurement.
{"formula": "Cd2BeO3", "space_group": "Cmc2_1", "property": "point defect", "of": {"defect": "Li on Be's site"}, "method": {"name": "HSE06 supercell at one k-point, with the atoms held where r²SCAN left them after a search in PBEsol, and corrected for its size", "program": "VASP 6.6.1, with our DFT code for the band gap and the permittivities, and pydefect 0.10.1 for the correction", "known_error": "Only two deep acceptors' levels were checked, which were 0.06 and 0.13 eV deeper than measured; it binds localised holes less deeply than our study in r²SCAN, by up to 2 eV in the widest gaps."}, "notes": ["Charges from +1 to −1 were calculated, in a supercell of 72 atoms whose images lie 9.9 Å apart. There, at one mean-value k-point, away from Γ, VASP relaxed nine defect structures with PBEsol, and then, with r²SCAN, the best at each charge that the defect held. A relaxation stops, often at its first step in the second functional, once it is predicted to gain under 4 meV more in the first or 8 meV in the second, and that gain is counted. One that runs out of steps may have up to 50 meV left. The size correction (after Kumagai and Oba) uses a static permittivity of 9.6 to 14.1 by axis.", "This Li has no valence electron left to give once the defect's charge is −1, so at +1 the further holes are on the host's atoms. Only the nearest neighbours are listed, so longer bonds may be left out.", "The remaining notes are on the crystal's structure and ground state.", "The gap of an oxide of Zn, Cd, In or tetravalent Sn in r²SCAN is often half the real one."], "caution": "Some of these results are doubtful; see the notes after them.", "values": {"host_band_gap_eV": 2.15, "stable_charges": [1, -1], "transition_levels": [{"charges": "+1/-1", "above_valence_band_eV": 0.66, "below_conduction_band_eV": 1.49}]}, "structure": {"cell": {"a": 10.066, "b": 5.78, "c": 4.972}, "sites": [["Cd", "8b", 0.1554, 0.186, 0], ["Be", "4a", 0, 0.3484, 0.4795], ["O", "4a", 0, 0.4127, 0.1562], ["O", "8b", 0.1367, 0.1936, 0.5453]], "relaxed_in": "r²SCAN", "starting_structure": "a calculated one from the Alexandria database"}, "ground_state": {"method": "r²SCAN", "program": "our DFT code", "energy_above_hull_meV_per_atom": 82, "magnetic_order": "none"}, "notes_on_the_results": {"notes": ["VASP then ran HSE06 on three of the defect's structures and on the perfect cell, with the atoms held. Those are the states that were stable in r²SCAN or might become so, and the hybrid hasn't tested any other charge. The valence-band top is the perfect cell's highest level, moved by r²SCAN's step from its k-point to the true top, and the gap of 2.1 eV is HSE06's by our DFT code.", "As the Fermi level rises through the gap, the defect's charge goes from +1 to −1. (+1/−1) lies 0.66 eV above the valence-band top and 1.49 eV below the conduction-band bottom. It takes more than one electron at once (negative U), and there the charge 0 lies 0.17 eV higher.", "Counting from the valence-band top, the study from r²SCAN's energies, in the same gap, has (+1/0) unsettled at 0.49 eV; (0/−1) at 0.70 eV. That study's energy at a charge of 0 isn't plain r²SCAN's, whose self-interaction tends to spread a carrier. The trapped hole's energy is taken from its orbital, as calculated in the same structure without that carrier.", "At a charge of −1, it has 4 O at 1.83 to 1.88 Å, where Be had 4 O at 1.64 to 1.67 Å. At a charge of +1, it has 4 O at 1.76 to 2.10 Å, where Be had 4 O at 1.64 to 1.67 Å, and lies 0.5 Å off the site, and one O atom has moved 1.1 Å off its site, and two O have formed a bond of 1.50 Å.", "At a charge of +1, HSE06 leaves a force of 0.9 eV/Å, net of any in the perfect cell, on an atom, so that state might gain up to some tenths of an eV by relaxing. With self-interaction taken out, the study in r²SCAN traps a hole 0.70 eV from the valence-band top, at a charge of 0. Methods can differ by half an eV or more on such a carrier, even on one structure."]}, "run_times": {"this_property": ["Our DFT code, r²SCAN single point (12 atoms, 72 k-points): 12 s on 4 vCPUs (Intel Xeon Platinum 8259CL).", "Our DFT code, HSE06 single point with band energies (12 atoms, 150 k-points, bands at 3 k-points): 47 s on 16 vCPUs (AMD EPYC).", "Our DFT code, r²SCAN single point with band energies (12 atoms, 150 k-points, bands at 4 k-points): 7 s on 4 vCPUs (AMD EPYC 9R45).", "Our DFT code, r²SCAN DFPT Γ-point phonons, permittivity and Born charges with their ground state (12 atoms, 160 k-points, further k-points of its own for the field's response): 1.7 min on 16 vCPUs (AMD EPYC).", "pydefect, finite-size charge corrections, 17 runs: 2 to 4 s each on 4 vCPUs, summing to 55 s.", "Its runs, timed or not, include those on the perfect crystal, and the semilocal search for the defect's structures."]}}